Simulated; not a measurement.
{"property": "binding of a point defect to a dislocation", "host": "GaSb", "host_structure": "zinc-blende", "dislocation": "90° Shockley partial", "burgers_vector": "1/6⟨112⟩, 2.50 Å long", "line": "⟨110⟩", "glide_plane": "{111}", "core": "Sb core", "form": "glide set, with the double-period reconstruction", "defect": "Ni in place of Ga", "series": ["Substitutes for Ga, and its vacancy, at the 90° Shockley partial (Sb core; double period) in GaSb, by defect", "Ni in place of Ga at the dislocations of GaSb, by dislocation"], "definition": "The defect's energy in the perfect crystal less that at its best place found at the core, each over the same cell without it, so that a positive value means attraction. The defect is defined by the atoms added and removed, and may take any shape. The main value has the Fermi level at the middle of each method's own gap, and on each side the charge that HSE06 makes stable there, among those found. The cores' own bands keep their filling.", "cell": "A periodic cell of 576 atoms, 17.3 Å long along the line, has two straight dislocations of opposite sign, joined by a ribbon of intrinsic stacking fault. Each lies 21 Å from the nearest other, and the cell was strained to cancel its mean stress, except along the line. The two cores are chemically unlike, and can carry opposite charges, which shifts each one's electrostatic potential. One dislocation takes the defect.", "method": "Plane-wave PAW DFT in our DFT code, at 0 K, with no vibrations or spin–orbit coupling. Every run has a cutoff of 330 eV (the middle of its fade, and below the program's default for many elements), with our DFT code's larger frozen core for Sb, and Gaussian smearing of 0.01 eV. r²SCAN relaxed the structures, at its own lattice. The values in HSE06 and a dielectric-dependent r²SCAN hybrid (6.4% exact exchange, which is 1/ε∞ in r²SCAN) are single points on those. Each supercell's energy follows our DFT code's search for lower electronic states, magnetic ones included. The exceptions are these runs, which lacked the memory for it, and began from r²SCAN's moments, or had no spin where it had none: HSE06 at the core, at the charge −3; HSE06 in the perfect crystal, at the charge 0. Of those, each open shell was also run with its total moment 2 μB higher, and where possible lower, and takes the lowest energy. The reference is a perfect supercell of 576 atoms with the same length along the line. Forces are under 0.02 eV/Å, at the k-point (¼, ¼, ¼). Charged cells have Kumagai and Oba's correction, with r²SCAN's static permittivity (a mean of 16.8), and the two cells are aligned by the potential at the atoms farthest from the cores. A charge counts only where our own test finds its carriers bound to the defect, and not spread through the cell or along a core. A carrier that only a hybrid's own relaxation would trap is missed.", "search": "At the core the learned potential PET-OMat made 65 relaxations, from unlike sites and from random leaps. At each charge of the main search another learned potential relaxed 45 starts. DFT relaxed 15 structures: the lowest of those and some sites picked for their strain or bonding, and at other charges its own lowest and some with a bond opened. The perfect crystal was searched likewise, with 7 in DFT.", "known_errors": "This kind of calculation missed its small check against measurements. In Si, r²SCAN binds neutral O 44% and neutral B 90% more strongly than measured, and neutral Au 53% more weakly, though measurements average over sites. A weaker check of sites, mostly against images of nitride alloys, passed with 9 of 10: in eight cases in GaN, AlN and diamond (four from one experiment) r²SCAN puts the solute on the observed side of the core, as its size alone would, and in GaN it picks the dislocation that gathers more Al, but not the one that gathers more Mg. Binding energies in other hosts, and the charge levels, are unchecked. In 15 repeats, a cell with 1.8 times the atoms changed r²SCAN's binding by 0.025 eV (3%) on average, and by up to 0.08 eV (20%) for a charged dopant in GaAs. In 5, a longer line changed it by 0.016 eV (1%) on average. In 29 random cases, two searches from different seeds, one twice as wide and neither with exchanges of atoms, gave main values within 0.05 eV in 25. For a vacancy and an interstitial in SiC they differed by 0.6 and 0.7 eV (19 and 66%). In 6 cases the energy at some charge differed by over 0.1 eV, so the other charges and the levels are less sure. On 67 bindings in 14 semiconductors, r²SCAN in VASP differed by 0.024 eV (2%) on average, and at most by 0.18 eV (43%), for Cu in InP. That leaves out five in which VASP ended in another spin state, and those in which it gave no value. In 58 tests of r²SCAN, PBEsol and RPBE on small cells, these settings gave forces within 0.5% of those at 600 eV with the default cores.", "doubts": ["A charged defect's binding here includes the electrostatic potential of a charged line, which depends on the distance to the other core, and in a real crystal on its screening.", "Some of these results are doubtful; see the notes after them."], "charge": {"at_the_core": -2, "in_the_perfect_crystal": -1}, "binding_energy_eV": {"r²SCAN": 0.87, "HSE06": 0.91, "dielectric-dependent r²SCAN hybrid": 0.86}, "agreement": "All find attraction. They span 0.05 eV, or 6% of their mean size.", "by_charge": {"+1": {"r²SCAN at the core": "leaves holes in a band", "r²SCAN in the perfect crystal": "2 Ga + 3 Sb at 2.43–2.53 Å, 0.0 μB, and metastable, as freeing carriers to a band gains 1.77 eV"}, "0": {"r²SCAN at the core": "leaves holes in a band", "r²SCAN in the perfect crystal": "4 Sb at 2.50–2.51 Å, 3.0 μB"}, "−1": {"r²SCAN at the core": "4 Sb at 2.43–2.50 Å, 0.0 μB", "r²SCAN in the perfect crystal": "4 Sb at 2.51–2.52 Å, 2.0 μB", "binding_eV": {"r²SCAN": 0.88, "HSE06": 0.7}}, "−2": {"r²SCAN at the core": "4 Sb at 2.44–2.52 Å, 1.0 μB", "r²SCAN in the perfect crystal": "4 Sb at 2.47–2.50 Å, 1.0 μB, and metastable, as freeing carriers to a band gains 0.07 eV"}, "−3": {"r²SCAN at the core": "4 Sb at 2.40–2.50 Å, 0.0 μB, but not stable while the clean core is neutral, so the core itself may hold these carriers", "r²SCAN in the perfect crystal": "not calculated"}}, "charge_levels": {"about": "Transitions between the charges that count, in eV above the perfect crystal's valence edge, so with no shallow, hydrogen-like ones. HSE06 has only the charges that r²SCAN makes stable, or nearly so, in or near its gap, at the core or in the crystal. The core's are given only within the window in which the clean core stays neutral, as judged by the clean array's bands and by opening a bond to trap two carriers. Here it's narrowed by a deeper trap, which separate runs found by relaxing a guest's charged form without the guest.", "r²SCAN": {"crystal's_gap": 0.42, "in_the_perfect_crystal": {"0/−1": 0.09}, "window": [0.07, 0.2], "at_the_core": "none found", "binding_eV_with_the_Fermi_level_at_the_window's_ends": [0.86, 0.88]}, "HSE06": {"crystal's_gap": 0.78, "in_the_perfect_crystal": {"−1/−2": 0.57}, "window": [0.1, 0.42], "at_the_core": {"−1/−2": 0.18}, "binding_eV_with_the_Fermi_level_at_the_window's_ends": [0.7, 0.94]}}, "structures_in_r²SCAN": {"about": "Of the main states. Atoms are given in Å from the guest, with z along the line, and at the core y normal to {111}. The crystal's nearest neighbours are 2.66 Å apart. A Löwdin charge depends on its basis, and suits only a comparison of the two places.", "clean_core": {"period_ang": 8.67, "in_8.67_ang_of_line": {"rings_of_3_4_5_or_7_atoms": {"5": 4, "7": 8}, "atoms_without_their_four_usual_neighbours": {"Sb bonded to 3 Ga and 1 Sb": 4}}, "shortest_and_longest_bonds_ang": {"Ga–Sb": [2.6, 2.78], "Sb–Sb": [2.91, 2.91]}, "least_and_greatest_bond_angle_deg": [95, 134]}, "at_the_core": {"ang_from_the_core's_middle": 1.2, "side": "level with its middle", "clean_site's_Voronoi_volume_percent_over_the_crystal's": 2.3, "clean_site's_neighbours": {"Sb": 4}, "electron's_potential_energy_at_the_clean_site_over_the_far_atoms'_eV": -0.33, "nearest_atoms": "4 Sb at 2.44–2.52 Å", "ang_off_its_site": 0.08, "host_atoms_that_moved_over_0.3_bonds": 0, "Lowdin_charge_e": 0.49, "moment_added_to_the_cell_muB": 1.0, "guest's_Hirshfeld_moment_muB": 0.56, "charge_correction_eV": 0.16, "atoms": ["Ni 0.00 0.00 0.00", "Sb -1.29 -1.07 -1.77", "Sb -0.24 -1.03 2.26", "Sb 2.22 -1.07 -0.46", "Sb -0.88 2.34 -0.27", "Ga 1.61 3.37 -0.38", "Ga 3.55 -0.13 1.61", "Ga -0.80 -3.63 1.93", "Ga 3.30 -0.12 -2.64", "Sb -4.05 -1.14 -0.64", "Sb 3.01 2.51 1.75", "Ga -2.22 3.40 1.78", "Ga -0.96 -3.68 -2.37", "Sb 2.31 -1.17 3.70", "Ga 2.68 -3.68 -0.41", "Ga -1.72 -0.09 -4.25", "Ga -1.66 -0.13 4.30", "Sb 0.27 -4.66 -0.27", "Sb 2.98 2.54 -2.57", "Ga -2.22 3.38 -2.38"]}, "in_the_perfect_crystal": {"nearest_atoms": "4 Sb at 2.51–2.52 Å", "ang_off_its_site": 0.1, "host_atoms_that_moved_over_0.3_bonds": 0, "Lowdin_charge_e": 0.64, "moment_added_to_the_cell_muB": 2.0, "guest's_Hirshfeld_moment_muB": 1.07, "charge_correction_eV": 0.04, "atoms": ["Ni 0.00 0.00 0.00", "Sb 1.19 -0.84 2.04", "Sb -2.39 -0.77 -0.14", "Sb -0.07 2.51 -0.14", "Sb 1.09 -0.77 -2.13", "Ga 0.00 0.00 4.24", "Ga -3.74 0.02 2.02", "Ga -1.26 3.53 2.02", "Ga 1.23 -3.48 2.12", "Ga 3.69 0.00 2.12", "Ga -2.53 -3.43 -0.09", "Ga 2.39 3.52 -0.09", "Ga 3.63 0.01 -2.23", "Ga 1.20 -3.43 -2.24", "Ga -0.02 0.02 -4.39", "Ga -1.28 3.56 -2.23", "Ga -3.78 0.02 -2.23"]}}, "notes_on_the_results": {"doubts": ["In r²SCAN the clean cell would itself take up charge at that Fermi level, so the neutral line isn't the true reference there.", "Our DFT code warned of gap_may_close in HSE06 and the dielectric-dependent r²SCAN hybrid."]}, "run_times": ["r²SCAN relaxation of the host alone in the dipole's cell, with a search for lower electronic states, in our DFT code (576 atoms): 64 s on one H100.", "a search of a defect's sites and shapes, with the learned potential PET-OMat, 2 runs (576 atoms): 150 to 227 s each on 16 vCPUs (AMD EPYC).", "r²SCAN relaxation of the defect in the dipole's cell, with a search for lower electronic states, in our DFT code, 15 runs (576 atoms): 111 to 178 s each on one H100.", "relaxations with a learned potential, and not DFT, 9 runs (576 atoms): 4 to 7 s each on one shared H100.", "HSE06 single point of the defect in the dipole's cell, with a search for lower electronic states, in our DFT code, 2 runs (576 atoms): 283 to 534 s each on one H100.", "HSE06 single point of the host alone in the dipole's cell, with a search for lower electronic states, in our DFT code (576 atoms): 132 s on one H100.", "HSE06 single point of the defect in the dipole's cell, with a search for lower electronic states, in our DFT code, which lacked memory, which ended unfinished: 2,021 s on 32 vCPUs (AMD EPYC).", "HSE06 single point of the defect in the dipole's cell, with no search for lower electronic states, in our DFT code (576 atoms): 49 s on one H100.", "HSE06 single point of the defect in the dipole's cell, at another total spin and with no search for lower electronic states, in our DFT code (576 atoms): 110 s on one H100.", "r²SCAN relaxation of carriers that the clean core traps, in the dipole's cell, with a search for lower electronic states, in our DFT code, 2 runs (576 atoms): 67 to 74 s each on one H100.", "HSE06 single point of carriers that the clean core traps, in the dipole's cell, with a search for lower electronic states, in our DFT code (576 atoms): 142 s on one H100.", "dielectric-dependent r²SCAN hybrid single point of the defect in the dipole's cell, with a search for lower electronic states, in our DFT code (576 atoms): 306 s on one H100.", "dielectric-dependent r²SCAN hybrid single point of the host alone in the dipole's cell, with a search for lower electronic states, in our DFT code (576 atoms): 180 s on one H100.", "r²SCAN relaxation of the host alone in the perfect supercell, with a search for lower electronic states, in our DFT code (576 atoms): 57 s on one H100.", "r²SCAN relaxation of the defect in the perfect supercell, with a search for lower electronic states, in our DFT code, 7 runs (576 atoms): 122 to 318 s each on one H100.", "HSE06 single point of the defect in the perfect supercell, with a search for lower electronic states, in our DFT code, which lacked memory, which ended unfinished: 4,868 s on 32 vCPUs (AMD EPYC).", "HSE06 single point of the defect in the perfect supercell, with no search for lower electronic states, in our DFT code (576 atoms): 213 s on one H100.", "HSE06 single point of the defect in the perfect supercell, at another total spin and with no search for lower electronic states, in our DFT code, 2 runs (576 atoms): 249 to 317 s each on one H100.", "HSE06 single point of the host alone in the perfect supercell, with a search for lower electronic states, in our DFT code (576 atoms): 136 s on one H100.", "HSE06 single point of the defect in the perfect supercell, with a search for lower electronic states, in our DFT code, 2 runs (576 atoms): 386 to 465 s each on one H100.", "dielectric-dependent r²SCAN hybrid single point of the defect in the perfect supercell, with a search for lower electronic states, in our DFT code (576 atoms): 424 s on one H100.", "dielectric-dependent r²SCAN hybrid single point of the host alone in the perfect supercell, with a search for lower electronic states, in our DFT code (576 atoms): 161 s on one H100."]}